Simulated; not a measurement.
{"formula": "Ca3Cu2", "space_group": "P4/mbm", "property": "relaxed structure and formation energy", "method": {"name": "r²SCAN", "program": "dft", "known_error": "On alloys and other crystals with few anions or none in our tests, it missed measured formation enthalpies by 0.05 eV per atom and volumes by 1.5% on average. Its competing phases and elements may have used any of our builds. Put on one zero, their energies agreed within 0.13 meV per atom in nine of ten, but about one magnetic run in fifty ended in another state."}, "notes": ["A learned potential took the relaxation's first steps, and DFT finished it. No distortion of lower symmetry was looked for, except any that an order of spins or orbitals brings, so the crystal may be unstable against one.", "The hull is built from a list of measured and predicted phases of these elements, in the same method. Most of those were relaxed by a learned potential and then loosely by DFT, which in a few left the potential's cell as it was.", "In our tests the cohesive energies of 22 transition metals missed by 0.4 eV per atom on average, and a compound carries its elements' errors in proportion.", "The states at the Fermi level are averaged over about 0.1 eV.", "A label such as Ca1 counts that element's sites, in the structure's order.", "The formation energy is relative to fcc Ca and fcc Cu."], "structure": {"cell": {"a": 7.747, "c": 4.36}, "sites": [["Ca", "2a", 0, 0, 0], ["Ca", "4h", 0.1675, 0.6675, 0.5], ["Cu", "4g", 0.3885, 0.8885, 0]], "relaxed_in": "r²SCAN", "before_relaxation": {"source": "a calculated one from the Open Quantum Materials Database", "space_group": "P4/mbm", "cell": {"a": 7.827, "c": 4.253}, "sites": [["Ca", "2a", 0, 0, 0], ["Ca", "4h", 0.1667, 0.6667, 0.5], ["Cu", "4g", 0.3854, 0.8854, 0]]}}, "values": {"formation_energy_eV_per_atom": -0.052, "energy_above_hull_meV_per_atom": 41, "cohesive_energy_eV_per_atom": 2.86, "band_gap_eV": 0.0, "states_at_fermi_level_per_eV_per_atom": 0.82, "unenhanced_sommerfeld_coefficient_mJ_per_K2_per_mol_of_atoms": 1.94, "density_g_per_cm3": 3.14, "volume_Å3_per_atom": 26.17, "magnetic_order": "none", "dimensions_of_bonding": 3, "is_polar": false, "nearest_neighbours_Å": {"Cu–Cu": 2.44, "Ca–Cu": 3.1}, "neighbours": {"Ca1": "4 Cu at 3.13 Å and 8 Ca at 3.62 Å [distorted cuboctahedron]", "Ca2": "6 Cu (4 at 3.10 and 2 at 3.26 Å) and 5 Ca (4 at 3.62 and 1 at 3.67 Å)", "Cu": "1 Cu at 2.44 Å and 8 Ca (4 at 3.10, 2 at 3.13 and 2 at 3.26 Å)"}, "lowest_mixture_of_other_formulas": [{"formula": "Ca2Cu", "space_group": "Pnma", "share_of_atoms": 0.6, "formation_energy_eV_per_atom": -0.084, "structure_is_from": "the Materials Project"}, {"formula": "CaCu", "space_group": "P2_1/m", "share_of_atoms": 0.4, "formation_energy_eV_per_atom": -0.108, "structure_is_from": "the Materials Project"}], "energy_above_that_mixture_meV_per_atom": 41}, "notes_on_the_results": {"notes": ["Another structure of this formula, one built by analogy with a form of SrCa₂Cu₂, in space group Cmc2_1, lies 40 meV per atom below the crystal. That structure has a formation energy of −0.092 eV per atom and 27.8 Å³ per atom, and is listed with 10 atoms in its primitive cell. On its own mesh of k-points, that structure's gap is zero in r²SCAN.", "The relaxed crystal is itself among the listed phases, one from OQMD.", "No lower state came from starting with parallel or opposed spins."]}, "run_times": {"relaxation_and_ground_state": ["The learned potential PET-MAD, first guess at the structure, which DFT may not use (10 atoms): 10 s on 4 vCPUs (AMD EPYC).", "r²SCAN single point, 7 runs (10 atoms): from 10 s (128 k-points, light settings) to 41 s (128 k-points, spin-polarised, light settings) on 4 vCPUs (Intel Xeon), summing to 3.3 min.", "r²SCAN single point, 4 runs (spin-polarised, light settings): from 22 s to 38 s (both of those: 20 atoms, 64 k-points) on 16 vCPUs (Intel Xeon), summing to 2.0 min.", "r²SCAN relaxation (10 atoms, 160 k-points, 5 steps): 9 s on 16 vCPUs (Intel Xeon).", "r²SCAN single point with band energies (10 atoms, 225 k-points, bands at 108 k-points): 15 s on 16 vCPUs (Intel Xeon).", "Together these used 52 vCPU-minutes."]}}